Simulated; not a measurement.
{"formula": "Eu2Zn(BO3)2", "space_group": "C2/m", "property": "refractive index and optical absorption", "method": {"name": "r²SCAN by independent particles, moved to HSE06's gap, without excitons, local fields, phonons or spin–orbit coupling", "program": "dft", "known_error": "We have no test on magnets, and in our tests on 54 other crystals with direct gaps over 1.2 eV, it missed the refractive index measured below the gap by 3% on average."}, "notes": ["The onsets share the error of HSE06's gap. In our tests on three rock-salt chalcogenides of divalent europium, HSE06's gap was 1 to 1.5 eV narrower than the measured one, and we have no test on its other compounds.", "The remaining notes are on the crystal's structure and ground state.", "r²SCAN can make the volume of a compound of divalent Eu 5% too small.", "r²SCAN puts europium's filled 4f states too high, so the real gap may be much wider than r²SCAN's.", "r²SCAN can choose the wrong magnetic order, or give one to a crystal that really has none."], "caution": "Some of these results are doubtful; see the notes after them.", "values": {"refractive_index_at_long_wavelengths": 1.92, "electronic_permittivity": 3.68, "refractive_index_at_589_nm": 2.0, "refractive_index_at_589_nm_by_polarisation": {"along c": 1.95, "along b": 1.97, "perpendicular to the bc plane": 2.07}, "birefringence_at_long_wavelengths": 0.098, "birefringence_at_589_nm": 0.127, "abbe_number": null, "onset_of_direct_absorption_at_1_per_μm_eV": 2.71, "onset_above_band_gap_eV": 0.28, "onset_of_direct_absorption_at_10_per_μm_eV": 3.24, "direct_absorption_at_589_nm_per_μm": 0, "efficiency_of_an_ideal_solar_cell_0.5_μm_thick_by_direct_absorption_percent": 8.4}, "structure": {"cell": {"a": 9.147, "b": 5.111, "c": 6.065, "beta": 118.06}, "sites": [["Eu", "4i", 0.2064, 0, 0.6834], ["Zn", "2a", 0, 0, 0], ["B", "4i", 0.4433, 0, 0.2348], ["O", "4i", 0.2772, 0, 0.1607], ["O", "8j", 0.0308, 0.2675, 0.2734]], "relaxed_in": "r²SCAN", "starting_structure": "a calculated one from the Open Quantum Materials Database"}, "ground_state": {"method": "r²SCAN", "program": "dft", "energy_above_hull_meV_per_atom": 73, "magnetic_order": "ferromagnetic"}, "notes_on_the_results": {"notes": ["Every transition is moved up by 2.01 eV, which makes the least direct gap 2.44 eV, as in HSE06. That is also its band gap, to within 0.02 eV.", "The transition across r²SCAN's least direct gap, at Γ, is forbidden or nearly so: its Kane energy 2|p|²/m is under 0.01 eV. No transition at that point up to 3.0 eV higher has a mean Kane energy of 1 eV.", "Some polarisation reaches 1 per μm at 2.62 eV, and at 2.82 eV all of them do, a spread of 0.20 eV. The first polarisation lies along b and the last nearly perpendicular to the ab plane, 90° apart.", "Up to 9 eV, the mean ε₂, smoothed by 0.1 eV, has peaks of 1.6 at 3.6 eV, 1.2 at 4.4 eV and 1.1 at 5.0 eV.", "The mean index rises by 0.1142 from 656 to 486 nm, for an Abbe number of 8.8, which doesn't count, since the crystal absorbs at or near those wavelengths.", "Sunlight (AM1.5G) offers 7.1 mA/cm² above the band gap of 2.43 eV, of which a film 500 nm thick on a mirror, with no reflection at its front, absorbs 4.3. With only the radiative loss of a perfect absorber with that gap, a film's efficiency would be 8.4%. That is as uncertain as the absorption near the edge.", "The shift exceeds the gap that it corrects, so the strength of the absorption near the edge is uncertain. Where that absorption is strong, the index is uncertain too, even at long wavelengths. In a magnet one shift for all transitions is crude, and those within an ion's own shell, which colour many such crystals, are missing. Local fields, which are strong in a molecule or a molecular ion, would lower the index most along its bonds, and can halve the birefringence. r²SCAN misplaces the f levels of Eu, so the transitions from or to them are unreliable.", "The remaining notes are on the crystal's structure and ground state.", "Going by its formulas, the lowest mixture of competing phases holds more trivalent Eu than the crystal does. r²SCAN binds that ion too weakly, and so puts the crystal too low against that mixture."]}, "run_times": {"this_property": ["HSE06 single point with band energies (11 atoms, 60 k-points, bands at 4 k-points, spin-polarised): 21 s on 16 vCPUs (Intel Xeon).", "r²SCAN single point with independent-particle optics (11 atoms, 360 k-points, 105 bands, k·p interpolation between the k-points, spin-polarised): 22 s on 16 vCPUs (AMD EPYC).", "r²SCAN single point with independent-particle optics (11 atoms, 360 k-points, 1 k-point for the optics, 38 empty bands, spin-polarised): 38 s on 16 vCPUs (Intel Xeon).", "Together these used 22 vCPU-minutes."]}}